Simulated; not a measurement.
{"defect": "a dangling bond on C, backed by three Si (a C adatom over a second-layer C)", "passivant": "SH", "place": "0.4 Å into the amorphous SiO₂ from interface 1, the Si face, (0001), of 4H-SiC under SiO₂", "stack": "SiO₂ on the polar faces of 4H-SiC", "series": ["one dangling bond's passivants (at H182, a dangling bond on C, backed by three Si (a C adatom over a second-layer C)) in a stack of SiO₂ on the polar faces of 4H-SiC, by the passivant", "SH on the dangling bonds in a stack of SiO₂ on the polar faces of 4H-SiC"], "model": "The clean cell has 282 atoms and is 11.1 × 11.1 Å in the plane. It repeats 15 Å of 4H-SiC and 11 Å of amorphous SiO₂, with no vacuum. In the plane the 4H-SiC has r²SCAN's lattice constant (a = 3.078 Å). The film is one small, fully bonded network of about 2.2 g/cm³, which stands in for the glass. Interface 1 has 11 Si–O bonds to the film, with one C adatom on three Si. Interface 2 has eight C–Si and three C–O bonds to the film. The cell is one of 48 networks that were annealed by switching bonds under a model of springs, with eight H atoms on chosen sorts of site. The learned potential PET-MAD relaxed the lowest, and r²SCAN chose among eight for a low energy, a clean gap, a small field in the channel and a usual density. The cell was aged until 47 anneals and pushes with PET-MAD proposed nothing that r²SCAN put 0.01 eV lower. r²SCAN then relaxed its atoms and its period. A real interface has many local structures, and this is only one.", "method": "Plane-wave PAW DFT in our DFT code, with waves that fade out about a cutoff of 510 eV and end at 561, the one k-point (¼, ¼, ¼) and 0.01 eV of Gaussian smearing. The meta-GGA r²SCAN and the screened hybrid HSE06 each relaxed all the atoms, at a fixed lattice. The learned potential PET-MAD, which knows no charge, relaxed 11 starts of the bare defect and 50 with the passivant, and proposed their forms. Rough neutral single points, and then the relaxed states' orbitals, suggested which charges could be stable with the Fermi level between about -1.6 and 4.7 eV on HSE06's scale below. No charge past ±4 was tried, nor past ±2 in a cell that differs from the clean one only by an O atom or an added H. r²SCAN relaxed the likeliest forms, and any that were built by rule, with the charge +1, 0 or −1 when bare and +4, +3, +2, +1, 0, −1 or −2 with the passivant. In each charge that the passivated one held, it also relaxed any new form among the lowest two that another learned potential found from those forms and 32 or more distortions. For the passivated defect that search had two rounds, whose starts and forms are counted together, repeats included. The second had more and other distortions, and handed up to twice as many forms to r²SCAN. HSE06 relaxed the lowest of them, and further starts. Each charge's lowest state was then solved again with a free spin and a search for lower electronic states. A charge counts only if it stays at the defect, and its periodic images are removed by this study's own solution of Komsa and Pasquarello's model for layered dielectrics. The single points are only of the charges that HSE06 holds. So small a cell can't show a shallow level. A layer's band edges are calculated apart, in the same functional on a k-mesh, and lined up by the potential at its inner atoms. They are the bulk material's, and lack a thin layer's confinement, though a monolayer's are those of the lone sheet. A crystal's have r²SCAN's shift from spin–orbit coupling, which nothing else has, and a glass's lie in the tails of its bands. No energy has vibrations or temperature.", "known_errors": "Against 10 measured activation energies of H₂'s reaction with dangling bonds and of the H's loss, with zero-point terms, HSE06 was 0.35 eV off on average (16% of their size). That missed our marks, but beat predicting no change between like cases. The others' mean misses were: HISS 0.36 eV (17%), r²SCAN 0.39 eV (18%). At the Si and Ge of a channel, its barriers counted from H₂ in the gas were on average 0.33 eV too low (21%), and its energies to free an H atom 0.48 eV too high (18%). Some of the measured barriers count from H₂ dissolved in the oxide, which could move that first error by 0.1 eV (6%) either way. Those are all in Si, SiGe, SiC or SiO₂, and no other material's, passivant's or step's energy was checked. r²SCAN's anharmonic X–H stretches were on average 2.6% from 12 measured ones, some of them on free surfaces. That failed our check, as it did no better between like cases than predicting no change. Against 10 measured levels of dangling bonds at Si and SiC under SiO₂, HSE06 was 0.58 eV off on average (28% of the gap). That failed our check, as it did no better between like cases than predicting no change. On Si its +1/0 levels were on average 0.31 eV too low (28%), and its 0/−1 levels 0.13 eV too high (12%). On SiC those of a C adatom over a second-layer C, which may not be the measured centre, were 2.01 eV too high (62%). On the hollow site, which was tried afterwards, its +1/0 level was 0.43 eV too low (13%), and its 0/−1 level 0.92 eV too high (28%). Against 46 measured levels of main-group defects in bulk crystals, placed in the middle of such stacks' channels, HSE06 gave a value for 43, and was 0.13 eV off on average (7% of the gap). That missed our marks, but beat predicting no change between like cases. Against 24 measured levels of transition metals placed likewise, HSE06 was 0.18 eV off on average (13% of the gap). That passed our check. Against 9 measured levels in insulators, which are less surely assigned, HSE06 gave a value for 7, and was 0.54 eV off on average (8% of the insulator's calculated gap), mostly too low. That missed our marks, but beat predicting no change between like cases. Against 36 measured valence offsets at insulators, HSE06 was 0.73 eV off on average (36% of their size), mostly too low. That missed our marks, but beat predicting no change between like cases. HSE06's isotropic hyperfine couplings were a median of 22% from 9 measured ones. That missed our marks, but beat predicting no change between like cases. This stack's HSE06 barrier for holes from 4H-SiC into amorphous SiO₂, at its (0001) face, is 0.64 eV (23%) under the median of 4 laboratories' measurements, which span 1.1 eV. This stack's HSE06 barrier for electrons from the valence edge of 4H-SiC into amorphous SiO₂, at its (0001) face, is 0.72 eV (12%) under one laboratory's measurement. A 4×4 k-mesh moved r²SCAN's formation energies of seven defects by up to 0.03 eV (about 1%) in a stack on Si that is 12 Å wide, and a Si vacancy's by 0.18 eV (about 5%) in one of 11 Å. The search for forms had one round unless the method says two, and it can miss a lower one, above all in a glass. After one round, a harder search put some charge over 0.1 eV lower in r²SCAN in 18 of 70 random defects, by 0.55 eV on average (19% of those formation energies) and up to 1.3. After two, a third round did so in 8 of 50 others, by 0.47 eV on average (23% of those formation energies) and up to 1.0. A state with fewer than two unpaired electrons had our DFT code's light search for lower electronic states, and its standard one lowered none of 180 such states. In 139 defects, VASP's r²SCAN levels on the same structures differed by 0.02 eV on average (0.8% of the first layer's HSE06 gap). In 73 cases drawn at random, a wider search from another seed found a passivated form over 0.1 eV lower in r²SCAN for 21, by up to 3.44 eV (74% of its binding energy). In 69 cases, VASP's r²SCAN binding energy on the same structures differed by 0.03 eV on average (0.5%).", "notes": ["The stack was built round an H atom at this site, so a larger passivant may have less room than one that was there as the insulator grew.", "In each charge the search preferred forms in which the passivant stays as a cap on that atom. One with other bonds can be lower.", "In HSE06 the passivant isn't only a cap, as it also bonds to other atoms: in charge +2 and +1, Si178. Such a charge's energies aren't those of one bond.", "Where a charge has rebonded, that goes into its binding and reaction energies too.", "Bare: The defect may have further levels in its own layer's wider gap, since a charge whose orbital lies in the bands of 4H-SiC can't be kept on it here.", "Bare: At a level outside the gap of 4H-SiC, one of the two charges would in time give its carrier to those bands. It stays at the defect here, since this thin cell's gap is wider or its own atoms hold it.", "With the passivant: In HSE06's charge +2 and +1 every held start rebonded, so that the defect left the site at which it was made, or spread into the glass. A level to a charge that stayed includes that rearrangement, which needn't be undone when the carrier returns.", "With the passivant: In r²SCAN charge 0 lies 0.30 eV lower, by its relaxation alone, once the defect has moved to a site nearby, which isn't counted here.", "With the passivant: The defect may have further levels in its own layer's wider gap, since a charge whose orbital lies in the bands of 4H-SiC can't be kept on it here.", "With the passivant: In charge 0 it lies 1.6 Å into the amorphous SiO₂ from interface 1, the Si face, (0001), of 4H-SiC under SiO₂."], "conventions": "Edges, levels and orbitals count from each functional's own valence edge of 4H-SiC, where that layer comes nearest to the bare defect. A built-in field makes that edge vary with depth, which moves any energy that changes the charge. A binding energy is what it takes to remove the passivant, and a reaction energy is negative where passivation gives energy off. A solid element has its r²SCAN structure, a dense k-mesh, and no spin unless it's Cr, Mn, Fe, Co or Ni. An energy at an edge or at mid-gap has the Fermi level there in 4H-SiC, and each defect in its lowest held charge. Atoms keep their numbers in the clean stack, added ones follow those, and z runs across the layers. Each near atom is at its periodic image nearest the defect, so a bond may cross the cell's edge. An IAO charge is an atom's charge in our DFT code's intrinsic atomic orbitals.", "band_edges_eV": {"HSE06": {"4H-SiC": {"valence": 0.0, "conduction": 3.13}, "amorphous SiO₂": {"valence": -2.2, "conduction": 5.27}}, "HISS": {"4H-SiC": {"valence": 0.0, "conduction": 3.67}, "amorphous SiO₂": {"valence": -2.58, "conduction": 5.97}}, "TASK": {"4H-SiC": {"valence": 0.0, "conduction": 2.96}, "amorphous SiO₂": {"valence": -2.04, "conduction": 6.45}}, "r²SCAN": {"4H-SiC": {"valence": 0.0, "conduction": 2.6}, "amorphous SiO₂": {"valence": -1.78, "conduction": 4.58}}, "G₀W₀ from HSE06, in the bulk crystal, on HSE06's scale, with no like correction to the defect's levels": {"known_error": "G₀W₀'s edges aren't shown to be better than the hybrids'. It has no vertex terms or vibrations, its gap of Si is 1.41 eV, or 26% over the 1.12 measured at room temperature, and a start from r²SCAN made seven crystals' gaps 6 to 15% narrower.", "4H-SiC": {"valence": -0.68, "conduction": 3.01}}}, "binding_energy_eV": {"against a free SH radical": {"with both in charge +1": {"HSE06": 1.86, "HISS": 1.93, "r²SCAN": 2.09}, "with both in charge 0": {"HSE06": 2.32, "HISS": 2.36, "r²SCAN": 2.33}, "at the valence edge": {"HSE06": 2.67, "HISS": 2.99, "r²SCAN": 2.39}, "at mid-gap": {"HSE06": 1.86, "HISS": 1.93, "r²SCAN": 2.09}, "at the conduction edge": {"HSE06": 2.32, "HISS": 2.36, "r²SCAN": 2.33}}}, "reaction_energy_at_mid-gap_eV": {"exchanging atoms with orthorhombic S₈ and H₂ molecules": {"HSE06": -0.52, "HISS": -0.69, "r²SCAN": -0.64}, "from H₂S, giving off 1/2 H₂": {"HSE06": -0.09, "HISS": -0.19, "r²SCAN": -0.36}}, "effect on the gap of 4H-SiC": {"bare, it has a deep level in the gap; with the passivant, it has a deep level in the gap, with a charge that has rebonded": ["HSE06", "HISS", "TASK", "r²SCAN"]}, "lowest_held_charges_as_the_Fermi_level_rises_through_that_gap": {"bare": {"HSE06": ["+1", "0"], "HISS": ["+1", "0"], "TASK": ["+1", "0", "−1"], "r²SCAN": ["+1", "0"]}, "passivated": {"HSE06": ["+2", "+1", "0"], "HISS": ["+2", "+1", "0"], "TASK": ["+2", "+1", "0"], "r²SCAN": ["+2", "+1", "0"]}}, "charge_transition_levels_eV": {"bare": {"+1/0": {"HSE06": 2.48, "HISS": 2.84, "TASK": 2.08, "r²SCAN": 2.0}, "0/−1": {"HSE06": 3.26, "HISS": 3.79, "TASK": 2.9, "r²SCAN": 2.85}}, "passivated": {"+2/+1": {"HSE06": 0.81, "HISS": 1.06, "TASK": 0.36, "r²SCAN": 0.31}, "+1/0": {"HSE06": 2.03, "HISS": 2.41, "TASK": 1.88, "r²SCAN": 1.76}}}, "agreement_of_the_functionals": {"spread_of_the_binding_energy_at_mid-gap": "0.23 eV, or 12% of HSE06's binding energy", "all_give_the_reaction_with_the_elements_one_sign": true}, "bare_at_mid-gap_in_HSE06": [{"charge": "+1", "net_spin_moment_mu_B": 0, "atoms": [{"atom": "C181", "bonds_angstrom": {"C160": 1.674, "Si178": 1.901, "Si176": 1.901, "Si175": 1.908}, "bond_angles_degrees": [62.8, 62.9, 63.1, 100.5, 101.0, 101.2], "iao_charge": -0.64, "iao_charge_in_the_clean_stack": -0.78}], "new_bonds_angstrom": {"C160–C181": 1.67}, "largest_move_of_a_host_atom_angstrom": {"within 5 Å": 0.48, "beyond": 0.04}, "included_correction_for_periodic_images_eV": 0.09}], "passivated_in_HSE06": [{"charge": "+2", "net_spin_moment_mu_B": 0, "atoms": [{"atom": "S283", "bonds_angstrom": {"H284": 1.366, "C181": 1.822, "Si178": 2.269}, "bond_angles_degrees": [75.8, 99.7, 100.6], "iao_charge": 0.32}, {"atom": "H284", "bonds_angstrom": {"S283": 1.366}, "iao_charge": 0.18}, {"atom": "C181", "bonds_angstrom": {"C160": 1.709, "S283": 1.822, "Si176": 1.885, "Si175": 1.888}, "bond_angles_degrees": [63.8, 64.0, 106.3, 107.3, 120.9, 121.8], "iao_charge": -0.55, "iao_charge_in_the_clean_stack": -0.78}, {"atom": "Si178", "bonds_angstrom": {"C152": 1.813, "C153": 1.818, "C160": 1.861, "S283": 2.269}, "bond_angles_degrees": [86.5, 110.9, 111.7, 112.0, 113.0, 118.4], "iao_charge": 1.09, "iao_charge_in_the_clean_stack": 1.0}], "new_bonds_angstrom": {"C160–C181": 1.71, "Si178–S283": 2.27, "C181–S283": 1.82, "S283–H284": 1.37}, "broken_bonds_angstrom": {"Si178–C181": 2.54}, "largest_move_of_a_host_atom_angstrom": {"within 5 Å": 1.01, "beyond": 0.09}, "localised_orbitals": [{"eV": 2.4, "spin": "both", "filling": 0.0, "share_on_the_near_atoms": 0.63, "largest_shares": {"C181": 0.15, "Si175": 0.1, "Si176": 0.09, "Si178": 0.07}}, {"eV": 3.03, "spin": "both", "filling": 0.0, "share_on_the_near_atoms": 0.45, "largest_shares": {"S283": 0.12, "C181": 0.07, "Si178": 0.05, "Si175": 0.04}}], "included_correction_for_periodic_images_eV": 0.38}, {"charge": "+1", "net_spin_moment_mu_B": 1, "atoms": [{"atom": "S283", "bonds_angstrom": {"H284": 1.361, "C181": 1.772, "Si178": 2.311}, "bond_angles_degrees": [87.9, 98.9, 102.3], "iao_charge": 0.34}, {"atom": "H284", "bonds_angstrom": {"S283": 1.361}, "iao_charge": 0.16}, {"atom": "C181", "bonds_angstrom": {"S283": 1.772, "Si175": 1.985, "Si176": 1.997}, "bond_angles_degrees": [87.6, 110.0, 112.1], "iao_charge": -0.62, "iao_charge_in_the_clean_stack": -0.78}, {"atom": "Si178", "bonds_angstrom": {"C160": 1.831, "C152": 1.84, "C153": 1.844, "S283": 2.311}, "bond_angles_degrees": [93.6, 111.2, 111.6, 112.0, 112.4, 114.3], "iao_charge": 1.02, "iao_charge_in_the_clean_stack": 1.0}], "new_bonds_angstrom": {"Si178–S283": 2.31, "C181–S283": 1.77, "S283–H284": 1.36}, "broken_bonds_angstrom": {"Si178–C181": 2.86}, "largest_move_of_a_host_atom_angstrom": {"within 5 Å": 1.03, "beyond": 0.08}, "hirshfeld_spins": {"C181": 0.63}, "hyperfine_couplings_MHz": [{"atom": "C181", "isotope": "C-13", "isotropic": 218.4, "principal_values": [146.5, 150.4, 358.3]}, {"atom": "Si178", "isotope": "Si-29", "isotropic": -72.9, "principal_values": [-92.5, -63.7, -62.5]}, {"atom": "C160", "isotope": "C-13", "isotropic": 53.4, "principal_values": [45.8, 45.9, 68.5]}, {"atom": "Si176", "isotope": "Si-29", "isotropic": 21.0, "principal_values": [18.6, 21.8, 22.8]}], "localised_orbitals": [{"eV": -0.48, "spin": "up", "filling": 1.0, "share_on_the_near_atoms": 0.76, "largest_shares": {"C181": 0.42, "C160": 0.14}}, {"eV": 2.36, "spin": "down", "filling": 0.0, "share_on_the_near_atoms": 0.84, "largest_shares": {"C181": 0.48, "Si178": 0.1}}], "included_correction_for_periodic_images_eV": 0.1, "near_atoms_angstrom": {"S283": [0.92, 0.02, -0.39], "C181": [-0.65, -0.48, -1.03], "H284": [1.49, -1.17, -0.05], "O244": [-0.08, -0.93, 2.3], "Si176": [-1.22, 0.76, -2.49], "O224": [-2.52, 0.55, 1.36], "O247": [0.13, 1.77, 2.46], "Si178": [1.67, 0.15, -2.58], "Si175": [-0.49, -1.9, -2.41], "Si203": [-0.13, 0.38, 3.26], "C160": [0.05, -0.33, -3.28], "Si200": [-0.25, -2.54, 2.12], "O278": [-1.43, -2.91, 1.09], "O190": [1.14, -3.03, 1.45], "O230": [-3.35, -1.1, -0.72], "Si205": [-3.6, 0.2, 0.22], "H191": [1.06, -3.78, 0.86], "C153": [2.1, 1.88, -3.04], "Si188": [-2.95, 0.32, 2.95], "O276": [-1.63, 0.52, 3.86], "C152": [2.98, -1.09, -2.95]}}, {"charge": "0", "net_spin_moment_mu_B": 0, "atoms": [{"atom": "S283", "bonds_angstrom": {"H284": 1.332, "C181": 1.728}, "bond_angles_degrees": [97.5], "iao_charge": 0.04}, {"atom": "H284", "bonds_angstrom": {"S283": 1.332}, "iao_charge": 0.12}, {"atom": "C181", "bonds_angstrom": {"S283": 1.728, "Si178": 1.929, "Si176": 2.017, "Si175": 2.062}, "bond_angles_degrees": [82.3, 83.9, 84.0, 116.2, 134.9, 136.5], "iao_charge": -0.74, "iao_charge_in_the_clean_stack": -0.78}], "new_bonds_angstrom": {"C181–S283": 1.73, "S283–H284": 1.33}, "largest_move_of_a_host_atom_angstrom": {"within 5 Å": 0.66, "beyond": 0.17}, "localised_orbitals": [{"eV": 0.52, "spin": "both", "filling": 1.0, "share_on_the_near_atoms": 0.88, "largest_shares": {"S283": 0.47, "C181": 0.1, "Si175": 0.08}}], "included_correction_for_periodic_images_eV": 0.0}], "hydrogen's_vibrations_in_r²SCAN": {"charge": "+1", "stretches_with_only_that_bond's_atoms_moving_per_cm": [{"bond": "S283–H284", "length_angstrom": 1.365, "with_H": {"harmonic": 2468, "anharmonic_fundamental": 2345}, "with_D": {"harmonic": 1772, "anharmonic_fundamental": 1709}}]}, "higher_forms_with_the_passivant": {"charge +2": {"r²SCAN": [{"eV_higher": 0.04, "net_spin_moment_mu_B": 0, "new_bonds_angstrom": {"C160–C181": 1.74, "Si178–S283": 2.27, "C181–S283": 1.83, "S283–H284": 1.37}, "broken_bonds_angstrom": {"Si178–C181": 2.55}}]}, "charge 0": {"r²SCAN": [{"eV_higher": 0.07, "net_spin_moment_mu_B": 0, "new_bonds_angstrom": {"C181–S283": 1.76, "S283–H284": 1.35}}, {"eV_higher": 0.1, "net_spin_moment_mu_B": 0, "new_bonds_angstrom": {"C181–S283": 1.75, "S283–H284": 1.34}}]}}, "charges_tried_and_not_held_with_the_passivant": {"r²SCAN": {"+4": "a hole lay in the stack's own filled states, wholly or in part", "+3": "a hole lay in the stack's own filled states, wholly or in part", "−1": "an electron lay in the stack's own empty states, wholly or in part", "−2": "an electron lay in the stack's own empty states, wholly or in part"}}, "run_times": ["r²SCAN relaxation in our DFT code, 8 runs (281 to 282 atoms): 48 to 208 s each on 16 vCPUs (AMD EPYC).", "search of the defect's forms with the learned potential PET-MAD, 3 runs (281 to 283 atoms): 462 to 1,468 s each on 16 vCPUs (AMD EPYC, Intel Xeon).", "r²SCAN single point with a search for lower states in our DFT code, 4 runs (281 to 282 atoms): 86 to 115 s each on 16 vCPUs (AMD EPYC).", "r²SCAN rough single points on the proposed forms in our DFT code, 2 runs (281 to 283 atoms): 40 to 241 s each on 16 vCPUs (AMD EPYC, Intel Xeon Platinum 8259CL).", "HSE06 relaxation in our DFT code, 4 runs (281 to 282 atoms): 171 to 343 s each on 16 vCPUs (AMD EPYC).", "HSE06 single point with a search for lower states in our DFT code, 4 runs (281 to 282 atoms): 28 to 35 s each on one H200.", "HISS single point with a search for lower states in our DFT code, 3 runs (281 to 282 atoms): 53 to 64 s each on one H200.", "HISS single point with a search for lower states in our DFT code, 4 runs (281 to 283 atoms): 45 to 64 s each on one H100.", "TASK single point with a search for lower states in our DFT code, 4 runs (281 to 282 atoms): 84 to 130 s each on 16 vCPUs (AMD EPYC).", "r²SCAN relaxation in our DFT code, 22 runs (283 atoms): 11 to 35 s each on one H100.", "relaxations with a learned potential, and not DFT, 6 runs (283 atoms): 8 to 18 s each on one shared H100.", "r²SCAN single point with a search for lower states in our DFT code, 3 runs (283 atoms): 12 to 17 s each on one H100.", "HSE06 relaxation in our DFT code, 4 runs (283 atoms): 17 to 29 s each on one H100.", "HSE06 single point with a search for lower states in our DFT code, 3 runs (283 atoms): 31 to 39 s each on one H100.", "TASK single point with a search for lower states in our DFT code, 3 runs (283 atoms): 13 to 18 s each on one H100.", "r²SCAN displacements of hydrogen in our DFT code (283 atoms): 686 s on 16 vCPUs (AMD EPYC 9755)."]}